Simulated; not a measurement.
{"formula": "La2CoSn2", "space_group": "C2/m", "property": "magnetic ordering temperature, exchange couplings and magnons", "method": {"name": "r²SCAN linear response, with a classical Monte Carlo", "program": "The DFT code and UppASD 6.0.2"}, "notes": ["These values belong to the calculated collinear order, which may well not be the real one, and another order would have others.", "The spins are turned slightly, with all the electrons free to relax, and the energy is mapped on E = −Σ J e·e over pairs of unit vectors, so a positive J favours parallel spins.", "The Curie–Weiss temperature is much rougher than an ordering temperature, and can have the wrong sign where couplings compete.", "A coupling's neighbours are the number of such pairs that an atom of its first site has, on average.", "An element's sites are numbered as they come in the structure.", "The values leave out spin–orbit coupling.", "The remaining notes are on the crystal's structure and ground state.", "r²SCAN puts the magnetic metals Cr, Fe and Co too low in energy beside many of their compounds, so one that has been made can seem unstable, most of all where that element is among its competing phases.", "r²SCAN can give a metal moments that are too large, or that the real one lacks, and can choose the wrong order."], "caution": "Some of these results are doubtful; see the notes after them.", "structure": {"cell": {"a": 11.621, "b": 4.671, "c": 11.555, "beta": 118.76}, "sites": [["La", "4i", -0.0226, 0, 0.158], ["La", "4i", 0.1946, 0, 0.6101], ["Co", "4i", 0.2626, 0, 0.1763], ["Sn", "4i", 0.349, 0, 0.9333], ["Sn", "4i", 0.4937, 0, 0.6239]], "relaxed_in": "r²SCAN", "starting_structure": "a calculated one from the Alexandria database"}, "values": {"neel_temperature_K": 99, "mean_field_temperature_K": 130, "curie_weiss_temperature_K": 8.9, "model_keeps_the_order": true, "magnon_bandwidth_meV": 105, "fastest_magnon_speed_km_per_s": 39, "mean_spins_with_what_they_induce_μB": {"Co": 0.92}, "chief_couplings": [{"pair": "Co–Co", "distance_Å": 4.58, "neighbours": 2, "spins": "parallel", "J_meV": -0.38}, {"pair": "Co–Co", "distance_Å": 4.67, "neighbours": 2, "spins": "parallel", "J_meV": 2.92}, {"pair": "Co–Co", "distance_Å": 5.47, "neighbours": 1, "spins": "parallel", "J_meV": 4.52}, {"pair": "Co–Co", "distance_Å": 6.26, "neighbours": 4, "spins": "parallel", "J_meV": 1.96}, {"pair": "Co–Co", "distance_Å": 6.83, "neighbours": 1, "spins": "opposed", "J_meV": -7.38}, {"pair": "Co–Co", "distance_Å": 7.98, "neighbours": 2, "spins": "opposed", "J_meV": -2.22}, {"pair": "Co–Co", "distance_Å": 10.83, "neighbours": 2, "spins": "parallel", "J_meV": 1.22}, {"pair": "Co–Co", "distance_Å": 10.83, "neighbours": 2, "spins": "parallel", "J_meV": -0.24}]}, "ground_state": {"method": "r²SCAN", "program": "dft", "energy_above_hull_meV_per_atom": 123, "magnetic_order": "antiferromagnetic"}, "notes_on_the_results": {"notes": ["In this calculation it is a metal. The moments on La1 (0.25 μB) and La2 (0.29 μB) count as induced, and not as spins. Induced moments are by Hirshfeld's partitioning.", "All of one atom's couplings add up to: Co +33.6 meV. In such a sum each counts as positive where it favours this order. The model fades them out between 12 and 24 Å, and each sum is of the faded ones, though the chief couplings are given whole. In the model, parallel spins lie 16 meV per spin above this order, with the structure held.", "In the model this order is stable against every small turn, so no spiral, canting or other order lies lower.", "Moments this small change their size as they turn, which the model leaves out, so the temperatures may be wrong by a factor of two or more.", "The magnons are from linear spin-wave theory without anisotropy. The long waves' speed in the slowest direction couldn't be settled. The higher magnons would be broadened by the electrons' spin flips. The model holds these small moments at a fixed size, so its magnons may be far off.", "The response is on a k-mesh of 225 points, with a smearing of 0.1 eV.", "A metal's distant couplings converge slowly. In our test on 142 metals of up to 16 atoms, by the force theorem, a k-mesh 1.5 times as fine, with the couplings faded out by 36 Å, changed the mean-field temperature by a median 1%. It changed those stiffnesses and magnon speeds that we would give as values by a median 3%, and one in ten by over 14%, and it reversed the order's stability against small turns in 9 of the metals."]}, "run_times": {"this_property": ["r²SCAN single point (20 atoms, 36 k-points, spin-polarised, light settings): 30 s on 16 vCPUs (Intel Xeon).", "r²SCAN single point with exchange couplings (20 atoms, 225 k-points, spin-polarised): 9.4 min on 60 vCPUs (Intel Xeon).", "UppASD, classical Heisenberg Monte Carlo temperature scan with the model's ground state and spin waves (4 spins and 856 couplings per cell, supercells of some thousands of spins): 4.0 min on 2 vCPUs (AMD EPYC).", "Together these used 9.7 vCPU-hours."]}}